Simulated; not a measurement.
{"formula": "LaTh3Bi4", "space_group": "Cmmm", "property": "orbital make-up of the electronic states", "method": {"name": "r²SCAN+rVV10, with Löwdin's projections of the states", "program": "our DFT code", "known_error": "In our tests on 61 crystals, our DFT code and VASP agreed within 0.05 eV on a centre and 1 point on a share nine times in ten, but another choice of orbitals often changes a share by 10 to 60% of itself, and typically moves a centre by 0.1 eV, or by 0.3 for an early metal's d and 0.7 for a metal's p."}, "notes": ["Our DFT code projects the states on free atoms' orbitals, made orthogonal by Löwdin's method, and our own script averages over energy, so counts and shares are approximate.", "A shell's centre is the mean energy of the middle 80% of its filled states, over all its element's atoms, and its marks are the means around their 10% and 90% points. Its count includes its share of the bonds, so a formally empty shell has one too.", "Energies are from the Fermi level, and states are counted down to −12 eV, or −17 for La 5d, Th 6d, Bi 6s and Bi 6p. A shell may have gaps between its marks, so its centre is a mean and needn't be a level. Weight in a distant band can pull a mark far out, and the centre too.", "Densities of states are of both spins, and are converged to about 5%, except beside narrow peaks and in dips. Those at the Fermi level are averaged over about 0.1 eV, so beside a steep edge they take in its tail.", "The rest of the states lies in shells that aren't named, such as most elements' outer s, or in no orbital, as between the atoms. Most metals' empty p shells aren't projected on, so their neighbours' counts and shares take in part of that weight.", "The d shells of La and Th are wide enough to take in part of the neighbours' states, so their weight in the filled states and at the Fermi level can be too high.", "The f shell of La is empty in the free atom, so its count is mixed in from other states, and its weight in the filled states and at the Fermi level depends much on the projection.", "The f shell of Th is empty in the free atom, so its count is mixed in from other states, and its weight in the filled states and at the Fermi level depends much on the projection.", "These states are calculated without spin–orbit coupling, which would split Bi 6p, Th 5f and Th 6d."], "values": {"filled_shells": {"La 5d": {"electrons_per_atom": 2.1, "centre_eV": null, "lower_mark_eV": null, "upper_mark_eV": -0.5}, "La 4f": {"electrons_per_atom": 0.2, "centre_eV": -1.7, "lower_mark_eV": -4.4, "upper_mark_eV": -0.2}, "Th 6d": {"electrons_per_atom": 2.7, "centre_eV": null, "lower_mark_eV": null, "upper_mark_eV": -0.4}, "Th 5f": {"electrons_per_atom": 0.5, "centre_eV": -1.66, "lower_mark_eV": -4.2, "upper_mark_eV": -0.1}, "Bi 6s": {"electrons_per_atom": 1.5, "centre_eV": -11.27, "lower_mark_eV": -11.6, "upper_mark_eV": -10.8}, "Bi 6p": {"electrons_per_atom": 3.6, "centre_eV": -2.88, "lower_mark_eV": -4.2, "upper_mark_eV": -1.9}}, "states_at_the_fermi_level_per_eV_per_atom": 0.66, "mean_states_per_eV_per_atom_in_ranges_from_the_fermi_level": {"−1.5 to 0 eV": 0.26, "−0.3 to 0 eV": 0.5, "0 to 0.3 eV": 0.82, "0 to 1.5 eV": 2.54}, "shares_at_the_fermi_level_percent": {"Th 6d": 47, "Th 5f": 26, "La 5d": 12, "Bi 6p": 7, "La 4f": 3, "the rest": 5}, "states_at_the_fermi_level_per_eV_per_atom_of_its_element": {"La 5d": 0.64, "La 4f": 0.14, "Th 6d": 0.83, "Th 5f": 0.45, "Bi 6s": 0.005, "Bi 6p": 0.09}}, "structure": {"cell": {"a": 9.193, "b": 12.989, "c": 4.59}, "sites": [["La", "2a", 0, 0, 0], ["Th", "2b", 0.5, 0, 0], ["Th", "4f", 0.25, 0.25, 0.5], ["Bi", "4h", 0.253, 0, 0.5], ["Bi", "4i", 0, 0.2512, 0]], "relaxed_in": "r²SCAN+rVV10", "starting_structure": "a calculated one from the Alexandria database"}, "ground_state": {"method": "r²SCAN+rVV10", "program": "our DFT code", "energy_above_hull_meV_per_atom": 10, "magnetic_order": "none"}, "notes_on_the_results": {"notes": ["Part of La 5d lies far down, among the s bands, which pull its lower mark down to −7.8 eV, and can pull its centre too, which comes out at −2.56 eV, so neither is given as a value.", "Part of Th 6d lies far down, among the s bands, which pull its lower mark down to −7.7 eV, and can pull its centre too, which comes out at −2.66 eV, so neither is given as a value.", "Within 1.5 eV of the Fermi level the density of states, per eV and atom and averaged over about 0.1 eV, is highest (6.81) at +1.40 eV. Within 1.5 eV of the Fermi level it is lowest (0.062) at −1.25 eV."]}, "run_times": {"this_property": ["Our DFT code, r²SCAN+rVV10 single point with density of states (8 atoms, 200 k-points, 1,134-point k-mesh for the density of states): 54 s on 16 vCPUs (Intel Xeon)."]}}